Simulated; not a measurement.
{"formula": "Sr3Al2HfO9", "space_group": "P-3m1", "property": "plasma frequency and Fermi velocity", "method": {"name": "r²SCAN", "program": "The DFT code and BoltzTraP2 26.3.1", "known_error": "In our tests on 28 metals, its plasma frequencies missed the measured ones by 13% in the median and were mostly too high, most of all in the magnets Fe and FeSn, at 1.7 and 2.6 times the measured."}, "notes": ["BoltzTraP2 interpolated the bands from 131 irreducible k-points. The sums over the Fermi surface are at 300 K, without spin–orbit coupling. The plasma frequency is Drude's, unscreened. All electrons are taken to have one mean free path λ, which isn't calculated. Correlations that make electrons heavier are left out.", "These are the figures of the magnetic order that is given, and can change much with that order.", "The remaining notes are on the crystal's structure and ground state.", "r²SCAN can give a metal moments that are too large, or that the real one lacks, and can choose the wrong order."], "caution": "The crystal's structure or ground state is in some doubt; see the notes after the results.", "structure": {"cell": {"a": 5.522, "c": 6.77}, "sites": [["Sr", "1a", 0, 0, 0], ["Sr", "2d", "1/3", "2/3", 0.3246], ["Al", "2d", "1/3", "2/3", 0.8375], ["Hf", "1b", 0, 0, 0.5], ["O", "3e", 0.5, 0, 0], ["O", "6i", 0.1733, 0.8267, 0.6784]], "relaxed_in": "r²SCAN", "starting_structure": "a calculated one from the Alexandria database"}, "values": {"plasma_frequency_eV": 1.88, "rms_fermi_velocity_1e5_m_per_s": 2.28, "resistivity_times_mean_free_path_1e-16_ohm_m2": 34.6, "lowest_plasma_frequency_eV": 1.61, "highest_plasma_frequency_eV": 2.01, "resistivity_times_mean_free_path_along_best_axis_1e-16_ohm_m2": 30.9, "resistivity_times_mean_free_path_along_worst_axis_1e-16_ohm_m2": 45.3, "spin_polarisation_of_current_percent": -99}, "ground_state": {"method": "r²SCAN", "program": "dft", "energy_above_hull_meV_per_atom": 84, "magnetic_order": "ferromagnetic"}, "notes_on_the_results": {"notes": ["The plasma frequency is 2.01 eV in the ab plane and 1.61 along c, with a root mean square of 1.88.", "The resistivity times λ is 30.9 × 10⁻¹⁶ Ω m² in the ab plane and 45.3 along c, with a harmonic mean of 34.6.", "The mean plasma frequency is 0.13 eV for the majority spin and 1.88 eV for the minority spin, which add in squares. In these sums the two spins have 0.01 and 0.30 states per eV and atom, with root-mean-square velocities of 0.86 and 2.32 × 10⁵ m/s. With one relaxation time, the current's spin polarisation is 99%, in favour of the minority spin.", "The remaining notes are on the crystal's structure and ground state.", "The ground state's Fermi level lies about 0.6 eV below a gap of about 5.2 eV, with 2 holes between them for every 15 atoms. The crystal's carriers and moments are those of holes in its anions' p bands. A functional without exact exchange spreads such holes too far, and so can a hybrid on the same symmetric structure. A real crystal would probably trap them, on single anions or in bonds between two, and not be a magnetic metal."]}, "run_times": {"this_property": ["r²SCAN single point with band energies, 3 runs (15 atoms, 486 k-points, spin-polarised): from 17 s (bands at 60 k-points) to 23 s (bands at 320 k-points) on 16 vCPUs (AMD EPYC), summing to 62 s.", "BoltzTraP2, band interpolation and Boltzmann transport, 2 runs (15 atoms, 14 bands): 6 s (60 irreducible k-points) and 6 s (131 irreducible k-points) on 4 vCPUs (AMD EPYC).", "Together these used 17 vCPU-minutes."]}}